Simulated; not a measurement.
{"material": "amorphous As₄₉Te₄₀Se₁₁", "nominal_atomic_percent": {"As": 49.0, "Se": 11.0, "Te": 40.0}, "how_its_cells_were_made": "A learned potential (a NEP) cooled 6 melts of about 100 atoms (starting temperature 1200 K) at 0.7 K/ps, under 0.3 GPa, and another, PET-MAD, annealed them. VASP, in r²SCAN+rVV10 without spin, then relaxed each glass's atoms and volume at 0 K. The melts were cooled under a load, which was chosen to bring six trial glasses near their measured densities. So fast a quench leaves more disorder than a real glass has, and the composition may really crystallise or unmix.", "cell": "Number 2 of 6. One cell's values scatter about the glass's.", "atoms_in_the_cell": {"As": 50, "Se": 11, "Te": 41}, "structure": {"method": "A learned potential's quench, last relaxed in r²SCAN+rVV10 by our DFT code.", "cubic_cell_side_angstrom": 14.614, "positions_angstrom": {"As": [[8.87, 6.4, 12.63], [1.37, 3.86, 11.98], [13.58, 4.58, 12.03], [9.11, 11.88, 0.09], [12.13, 8.25, 2.2], [8.44, 7.15, 6.37], [13.04, 4.24, 9.6], [10.72, 6.68, 3.51], [14.12, 11.22, 2.24], [14.03, 10.22, 8.37], [10.78, 4.75, 12.52], [0.73, 1.47, 12.2], [8.6, 7.04, 10.23], [1.34, 9.38, 14.33], [3.65, 5.45, 7.54], [10.62, 11.72, 12.77], [11.51, 14.07, 12.69], [7.23, 9.31, 6.53], [12.73, 1.81, 9.86], [10.12, 8.49, 5.12], [3.23, 10.98, 4.58], [7.49, 2.15, 12.14], [0.97, 7.31, 1.09], [4.99, 7.94, 10.0], [11.05, 11.56, 6.49], [10.2, 8.42, 13.27], [1.46, 9.31, 7.36], [12.38, 13.5, 7.32], [3.34, 3.27, 2.99], [0.49, 1.02, 9.74], [3.3, 1.67, 6.53], [9.08, 13.01, 5.82], [10.01, 0.75, 6.33], [13.61, 5.32, 4.73], [6.11, 4.25, 12.22], [8.63, 9.4, 0.33], [3.32, 10.2, 2.23], [5.61, 0.89, 13.29], [1.12, 2.8, 6.89], [14.61, 12.53, 7.65], [12.05, 7.32, 14.52], [8.64, 12.28, 11.31], [7.5, 5.63, 4.57], [5.83, 6.07, 8.59], [2.16, 8.88, 12.03], [12.4, 3.25, 5.51], [1.36, 4.08, 14.47], [6.5, 0.08, 7.61], [7.15, 9.02, 10.76], [12.92, 2.16, 12.35]], "Se": [[13.59, 13.05, 0.7], [8.4, 1.69, 7.8], [4.21, 2.82, 12.86], [7.39, 12.87, 13.31], [10.64, 4.45, 10.11], [10.79, 10.19, 1.99], [7.84, 12.71, 7.83], [13.88, 9.4, 6.09], [6.37, 4.06, 9.84], [0.03, 13.22, 9.99], [1.24, 4.67, 5.39]], "Te": [[10.53, 4.55, 6.83], [1.35, 8.32, 3.43], [10.7, 11.0, 9.17], [6.14, 0.89, 1.29], [3.26, 6.07, 0.75], [3.32, 13.71, 10.08], [10.9, 8.23, 9.53], [12.42, 6.7, 6.7], [1.62, 12.57, 3.0], [0.24, 12.64, 13.1], [8.08, 9.92, 4.12], [9.19, 1.23, 3.87], [13.38, 9.39, 13.56], [4.17, 10.48, 8.62], [3.83, 6.83, 12.1], [5.01, 3.61, 6.06], [4.68, 8.71, 6.39], [9.12, 2.99, 14.06], [3.62, 13.0, 7.37], [14.51, 7.85, 10.98], [11.13, 3.12, 3.21], [5.78, 3.52, 1.91], [5.03, 6.44, 4.13], [5.48, 12.29, 4.45], [1.3, 7.03, 8.66], [6.02, 14.57, 10.21], [9.98, 14.45, 10.57], [13.35, 14.4, 4.99], [3.5, 0.86, 4.01], [13.41, 4.19, 0.63], [2.05, 1.86, 1.09], [2.55, 3.56, 9.03], [2.9, 13.3, 13.45], [12.05, 12.44, 3.49], [13.81, 2.05, 2.44], [6.61, 8.65, 13.33], [5.19, 8.09, 1.83], [5.48, 11.78, 1.6], [4.35, 10.89, 13.45], [10.34, 0.64, 0.19], [8.47, 6.45, 2.26]]}}, "density": {"method": "The volume that VASP's r²SCAN+rVV10 gave after the learned potential's quench.", "known_error": "It was about 4% under the measured density in 32 chalcogenide glasses and films.", "g_per_cm3": 5.24}, "thermal_conductivity": {"method": "Calculated by the harmonic theory of Allen and Feldman, in r²SCAN+rVV10 without spin, by our plane-wave PAW DFT code. That relaxed the cell's atoms again at its volume, to 0.003 eV/Å, and found its force constants by perturbation theory, at 300 eV and Γ. They were interpolated to 4×4×4 wavevectors, with the long-ranged forces of the Born charges. A mode's diffusivity sums its couplings to the others by the heat flux, and we gave that sum's delta function a Gaussian's standard deviation of 0.33 meV, which is four spacings of the lower half of the modes. The modes have Bose–Einstein statistics, and the structure is frozen at every temperature. Anharmonicity, the long free paths of sound waves, any electrons' heat and a film's interfaces are left out.", "known_error": "It usually reads low, and it failed its check on changes. For about 35 chalcogenide glasses and films at room temperature, it gave a median of about 0.75 of the measured value, and 0.6 to 1.15 for eight in ten. Most bulk selenides read about 0.7, as did Ge₂Sb₂Te₅, the best-measured film, while one laboratory's films and two Te-rich glasses mostly read high. It followed the changes among bulk Ge–Ga–Se glasses, but among like tellurides it did worse than assuming none. Other temperatures are unchecked, and many such glasses soften or crystallise below 600 K.", "at_300_k_w_per_m_k": 0.141, "along_x_y_and_z_at_300_k_w_per_m_k": [0.147, 0.135, 0.141], "by_temperature_w_per_m_k": {"100 K": 0.131, "150 K": 0.137, "200 K": 0.139, "250 K": 0.141, "300 K": 0.141, "400 K": 0.142, "500 K": 0.142, "600 K": 0.142}}, "dielectric_response": {"method": "Perturbation theory in r²SCAN+rVV10 by our DFT code, on one shifted k-point, with the ions' part from the harmonic modes at Γ. One soft mode can dominate that part in a cell.", "known_error": "These weren't checked against measurements, and defect levels in a quenched cell's gap can inflate them. In 99 chalcogenide cells the electronic constant was a median 6% above that of a method in VASP, and the static one 9%. In this cell, the program warned that the k-points may be too few for this response.", "electronic_dielectric_constant": 18.9, "static_dielectric_constant": 31.7, "mean_born_charges_e": {"As": 0.87, "Se": -1.76, "Te": -0.59}}, "run_times": ["r²SCAN+rVV10 relaxation, perturbation theory with a field and Allen–Feldman sums in our DFT code (102 atoms): 1,281 s on 16 vCPUs (AMD EPYC)."]}